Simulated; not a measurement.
{"formula": "Co3CrS4", "space_group": "Cm", "property": "electric field gradients and quadrupole couplings", "method": {"name": "r²SCAN", "program": "dft", "known_error": "In our tests on 74 crystals, none a known magnet or with a U, 83 quadrupole couplings lay typically 10% from the measured ones, but small ones can be far off, and in four salts with nearly degenerate d orbitals Fe's Mössbauer splittings were mostly 1.6 to 3 times too large."}, "notes": ["The gradients are for atoms at rest. Vzz is the tensor's principal value of largest size. A coupling is the size of eQVzz/h, for the isotope's tabulated quadrupole moment Q (Stone, IAEA, INDC(NDS)-0833, 2021). A site's number counts its element's sites in the structure's order.", "The gradients are those of the magnetic state, whose order, uneven filling of the orbitals or slight distortion can give a site a gradient or an asymmetry that the structure's symmetry forbids. Where it makes a site's atoms differ, the largest is given. An NQR line leaves out the hyperfine field of that order, which would split it.", "The remaining notes are on the crystal's structure and ground state.", "r²SCAN's large moments can open a gap in a chalcogenide or pnictide of Fe, Co or Ni that is really a metal, as FeSe is, though a real gap may also be over twice as wide.", "r²SCAN can choose the wrong magnetic order, or give one to a crystal that really has none."], "caution": "Some of these results are doubtful; see the notes after them.", "structure": {"cell": {"a": 7.319, "b": 7.462, "c": 5.323, "beta": 90.78}, "sites": [["Co", "2a", 0, 0, 0], ["Co", "4b", 0.2469, 0.2471, 0.5063], ["Cr", "2a", 0.9945, 0, 0.499], ["S", "2a", 0.2426, 0, 0.7489], ["S", "2a", 0.7521, 0, 0.7435], ["S", "4b", 0.4944, 0.2557, 0.2617]], "relaxed_in": "r²SCAN", "starting_structure": "a calculated one from the Alexandria database"}, "values": {"sites": {"Co1": {"Vzz_1e21_V_per_m2": 1.26, "asymmetry": 0.29, "Vzz_axis": "at 57° to its shortest bond (to S)", "isotope": "59Co", "quadrupole_coupling_size_MHz": 12.8, "highest_NQR_line_MHz": 2.72}, "Co2": {"Vzz_1e21_V_per_m2": -4.03, "asymmetry": 0.33, "Vzz_axis": "at 42° to its shortest bond (to S)", "isotope": "59Co", "quadrupole_coupling_size_MHz": 40.9, "highest_NQR_line_MHz": 8.66}, "Cr": {"Vzz_1e21_V_per_m2": 1.24, "asymmetry": 0.96, "isotope": "53Cr", "quadrupole_coupling_size_MHz": 4.51, "highest_NQR_line_MHz": 2.58}, "S1": {"Vzz_1e21_V_per_m2": -2.95, "asymmetry": 0.22, "isotope": "33S", "quadrupole_coupling_size_MHz": 4.95, "highest_NQR_line_MHz": 2.5}, "S2": {"Vzz_1e21_V_per_m2": 0.89, "asymmetry": 0.59, "isotope": "33S", "quadrupole_coupling_size_MHz": 1.49, "highest_NQR_line_MHz": 0.788}, "S3": {"Vzz_1e21_V_per_m2": -3.39, "asymmetry": 0.66, "isotope": "33S", "quadrupole_coupling_size_MHz": 5.69, "highest_NQR_line_MHz": 3.05}}}, "ground_state": {"method": "r²SCAN", "program": "dft", "energy_above_hull_meV_per_atom": null, "magnetic_order": "antiferromagnetic"}, "notes_on_the_results": {"notes": ["By Löwdin's projections, Co1's d orbitals hold 7.67 electrons, and dxy + dx²−y² − (dxz + dyz)/2 − dz² is +0.16, with z along the axis of Vzz; Co2's d orbitals hold 7.68 electrons, and dxy + dx²−y² − (dxz + dyz)/2 − dz² is −0.20, with z along the axis of Vzz. These counts move charge from anions to cations, so they compare only between sites with like neighbours, and to about 0.03 electron. A positive imbalance makes Vzz more positive, but uneven p orbitals, which aren't counted, often outweigh it.", "Where the asymmetry is near 1, Vzz's sign and axis say little.", "The remaining notes are on the crystal's structure and ground state.", "The crystal's structure is within 0.1 Å of space group R3m.", "The crystal's relaxation began in space group P-43m with 8 atoms in the primitive cell, and didn't keep that symmetry.", "The d electrons can settle in several states here, and a plain start needn't reach the lowest. So after a first relaxation and search of the magnetic orders, the DFT code searched for it, on coarse settings and with no symmetry imposed. The r²SCAN structure and order were then found again, starting from that search's orbitals. A lower state may still exist, as in a larger cell. The crystal isn't compared with competing phases, since their orbitals weren't searched in that way."]}, "run_times": {"this_property": ["r²SCAN single point with electric field gradients (16 atoms, 300 k-points, spin-polarised): 11 min on 4 vCPUs (Intel Xeon).", "r²SCAN single point (16 atoms, 300 k-points, spin-polarised): 17 min on 4 vCPUs (Intel Xeon).", "Together these used 1.8 vCPU-hours."]}}